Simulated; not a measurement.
{"formula": "K2HgPaI6", "space_group": "R3", "property": "relaxed structure and formation energy", "method": {"name": "r²SCAN+rVV10", "program": "dft", "known_error": "On compounds of Pa to Cm in our tests, with or without rVV10, it missed over 50 measured formation enthalpies by 0.07 to 0.08 eV per atom and 147 volumes by 2.2% on average. Its competing phases and elements may have used any of our builds. Put on one zero, their energies agreed within 0.13 meV per atom in nine of ten, but about one magnetic run in fifty ended in another state."}, "notes": ["The values with spin–orbit coupling rest on a further run, with no atom moved and the spins started along c. All the others leave it out. With Pa to Cm we haven't tested the coupling's effect on the formation energy against measurement, and it can differ much between functionals and between programs.", "The hull is built from a list of measured and predicted phases of these elements, in the same method. Most of those were relaxed by a learned potential and then loosely by DFT, which in a few left the potential's cell as it was.", "In our tests the cohesive energies of Th to Cm missed by up to 1 eV per atom.", "A label such as K1 counts that element's sites, in the structure's order.", "Our list of phases has no other structure of this formula, so none was compared.", "Few compounds of Pa have been made, so a missing competing phase is likelier than usual.", "A partly filled 5f shell has several states in r²SCAN, and a calculation can end in one that is up to 0.1 eV per atom above the lowest, with another gap and another ranking of the magnetic orders.", "The moments on protactinium are the spins alone, without the orbital moment, which opposes the spin and is usually as large or larger. The real moments on protactinium, and their order, may be quite different, or they may vanish.", "Protactinium has no stable isotope, so this crystal is radioactive.", "With spin–orbit coupling a gap in r²SCAN+rVV10 is usually too narrow, so it needn't be nearer the real one than the gap without.", "r²SCAN+rVV10 can choose the wrong magnetic order, or give one to a crystal that really has none."], "caution": "Some of these results are doubtful; see the notes after them.", "values": {"formation_energy_eV_per_atom": -1.191, "energy_above_hull_meV_per_atom": 96, "cohesive_energy_eV_per_atom": 3.01, "band_gap_eV": 1.15, "gap_is_direct": true, "least_direct_gap_eV": 1.15, "density_g_per_cm3": 4.37, "volume_Å3_per_atom": 48.36, "magnetic_order": "ferromagnetic", "kind_of_order_is_decided_in_this_method": false, "net_moment_μB_per_formula_unit": 1.0, "formation_energy_with_spin_orbit_eV_per_atom": -1.17, "band_gap_with_spin_orbit_eV": 0.93, "dimensions_of_bonding": 3, "is_polar": true, "nearest_neighbours_Å": {"Pa–I": 3.03, "K–I": 3.44, "K–Hg": 3.73}, "neighbours": {"K1": "6 I (3 at 3.45 and 3 at 3.50 Å) and 1 Hg at 3.73 Å [KI₆ octahedron, angles 78 to 104°]", "K2": "6 I (3 at 3.44 and 3 at 3.52 Å) [KI₆ octahedron, angles 75 to 106°]", "Hg": "1 K at 3.73 Å", "Pa": "6 I (3 at 3.03 and 3 at 3.04 Å) [PaI₆ octahedron]", "I1": "1 Pa at 3.04 Å and 2 K at 3.50 and 3.52 Å", "I2": "1 Pa at 3.03 Å and 2 K at 3.44 and 3.45 Å"}, "lowest_mixture_of_other_formulas": [{"formula": "K2PaI6", "space_group": "P2_1/c", "share_of_atoms": 0.9, "formation_energy_eV_per_atom": -1.429, "structure_is_from": "Alexandria"}, {"formula": "Hg", "share_of_atoms": 0.1}], "energy_above_that_mixture_meV_per_atom": 96}, "structure": {"cell": {"a": 8.271, "c": 24.49}, "sites": [["K", "3a", 0, 0, 0], ["K", "3a", 0, 0, 0.4768], ["Hg", "3a", 0, 0, 0.1522], ["Pa", "3a", 0, 0, 0.6514], ["I", "9b", 0.0254, 0.7141, 0.5792], ["I", "9b", 0.0571, 0.3531, 0.3908]], "relaxed_in": "r²SCAN+rVV10", "before_relaxation": {"source": "a calculated one from the Alexandria database", "space_group": "R3", "cell": {"a": 8.74, "c": 24.431}, "sites": [["K", "3a", 0, 0, 0], ["K", "3a", 0, 0, 0.4761], ["Hg", "3a", 0, 0, 0.1647], ["Pa", "3a", 0, 0, 0.66], ["I", "9b", 0.0251, 0.732, 0.5864], ["I", "9b", 0.0562, 0.3739, 0.3987]]}}, "notes_on_the_results": {"notes": ["DFT reaches this structure both by itself and after a learned potential has taken the relaxation's first steps. No distortion of lower symmetry was looked for, except any that an order of spins or orbitals brings, so the crystal may be unstable against one.", "Another state ties with parallel spins, which are shown by convention.", "The formation energy is relative to bcc K, solid Hg, tetragonal Pa and solid I₂.", "The magnetic order is undecided, since the lowest states are too close to rank with confidence. The spins lie 8.3 Å or more apart and hardly couple, so they would be paramagnetic at all but the lowest temperatures.", "The band gap is direct, at the zone-boundary point k = (0, 0.5, 1). Both edges of the gap belong to the majority spin. The valence bands are as high at the zone-boundary point k = (0, 0, 1.5), to within 0.01 eV. r²SCAN puts the filled 5f levels of protactinium too high and the empty ones too low, so the real gap may be much wider than r²SCAN's, as it was by 1.5 to 2 eV in our tests of three dioxides. Here k is in the reciprocal axes of the conventional cell."]}, "run_times": {"relaxation_and_ground_state": ["The learned potential PET-MAD, first guess at the structure, which DFT may not use (10 atoms): 9 s on 4 vCPUs (Intel Xeon).", "r²SCAN+rVV10 single point, 5 runs (10 atoms): from 14 s (16 k-points, light settings) to 50 s (25 k-points, spin-polarised) on 4 vCPUs (Intel Xeon), summing to 2.7 min.", "r²SCAN+rVV10 single point, 3 runs (20 atoms, spin-polarised, light settings): from 14 s to 30 s (both of those: 16 k-points) on 16 vCPUs (Intel Xeon), summing to 64 s.", "r²SCAN+rVV10 relaxation, 4 runs (spin-polarised): from 16 s (10 atoms, 16 k-points, 5 steps) to 68 s (20 atoms, 49 k-points, 2 steps) on 16 vCPUs (Intel Xeon), summing to 2.3 min.", "r²SCAN+rVV10 single point with band energies, 3 runs (10 atoms, spin-polarised): from 18 s (16 k-points, bands at 12 k-points) to 50 s (98 k-points, bands at 26 k-points) on 16 vCPUs (Intel Xeon), summing to 94 s.", "r²SCAN+rVV10+SOC single point with band energies, 2 runs (10 atoms, 16 k-points): 35 s (with a search for the band edges over many further k-points) and 42 s (bands at 12 k-points) on 16 vCPUs (Intel Xeon).", "Together these used 1.9 vCPU-hours."]}}